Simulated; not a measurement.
{"formula": "AgAlO2", "space_group": "P6_3/mmc", "property": "point defect", "of": {"defect": "Mg on Al's site"}, "method": {"name": "r²SCAN supercell at one k-point, searched from several starting structures in PBEsol, corrected for its size, and set against HSE06's band edges", "program": "VASP 6.6.1, with our DFT code for the band edges and the permittivity, and pydefect 0.10.1 for the correction", "known_error": "Twenty-four acceptors' levels were 0.26 eV from measured ones on average, and mostly too deep; formation energies were 0.5 eV off for Schottky and Frenkel pairs, nearly all in halides, and a like calculation of neutral oxygen vacancies was 0.8 eV off."}, "notes": ["Charges from +1 to −1 were calculated, in a supercell of 96 atoms whose images lie 10.0 Å apart. There, at one mean-value k-point, away from Γ, VASP relaxed six defect structures with PBEsol, and then, with r²SCAN, the best at each charge that the defect held. A relaxation stops, often at its first step in the second functional, once it is predicted to gain under 4 meV more in the first or 8 meV in the second, and that gain is counted. One that runs out of steps may have up to 50 meV left. The size correction (after Kumagai and Oba) uses a static permittivity of 8.1 to 11.0 by axis.", "The remaining notes are on the crystal's structure and ground state.", "r²SCAN puts Cu's and Ag's filled d levels too high, so such a compound's gap is typically 0.8 to 1.5 eV too narrow, and can close."], "caution": "Some of these results are doubtful; see the notes after them.", "structure": {"cell": {"a": 2.88, "c": 12.26}, "sites": [["Ag", "2c", "1/3", "2/3", 0.25], ["Al", "2a", 0, 0, 0], ["O", "4f", "1/3", "2/3", 0.0779]], "relaxed_in": "r²SCAN", "starting_structure": "a measured one from the Crystallography Open Database"}, "values": {"host_band_gap_eV": 2.84, "stable_charges": [0, -1], "further_charges_may_be_stable": true, "transition_levels": [{"charges": "0/-1", "above_valence_band_eV": null, "below_conduction_band_eV": null}], "formation_energy_with_fermi_level_at_valence_band_top_eV": {"0": null, "-1": 2.08}, "formation_energy_with_fermi_level_in_mid_gap_eV": 0.66, "growth_for_these_energies": {"chemical_potentials_from_elements_at_0_K_eV": {"Mg": -5.33, "Al": -6.9}, "in_equilibrium_with": ["elemental Ag", "solid Al₂O₃ from the Materials Project", "solid MgAl₂O₄ from the Materials Project"]}}, "ground_state": {"method": "r²SCAN", "program": "our DFT code", "energy_above_hull_meV_per_atom": 0, "magnetic_order": "none"}, "notes_on_the_results": {"notes": ["Aligned by the mean electrostatic potential, HSE06's valence-band top lies 0.72 eV below r²SCAN's, and its conduction-band bottom 0.23 eV above r²SCAN's, whose gap is 1.90 eV with the supercell's settings. Unless it is said below, a deep level stays put while those edges move, so its depth changes by that edge's shift.", "The level (0/−1) isn't settled: at a charge of 0, the search for a trapped hole found only one that has at most a quarter of its orbital on any one atom, and whose depth this method can't give. Such a carrier can still be a small polaron that one atom shares with its neighbours. By r²SCAN or r²SCAN+rVV10, with the self-interaction taken out, most that we examined had over two thirds of their orbital on seven atoms. It isn't known whether the defect can turn positive.", "At a charge of −1, it has 6 O at 2.03 Å, where Al had 6 O at 1.92 Å.", "By these energies the crystal can't form from O₂ at 1000 K and 1 bar (−1.10 eV for O), so the growth that needs the least of that gas is taken, whether or not it is the best.", "These further numbers aren't settled. At a charge of 0 the search for a trapped hole found one that is bound by 0.52 eV, but only 17% of it lies on its leading atom. The distortion that traps the hole costs 0.19 eV, so that its light would peak at 2.12 eV.", "These numbers aren't settled, and are only for information. With the Fermi level at the valence-band top, the formation energy came out at 1.84 eV or less at a charge of 0. A bound isn't a run's energy, but that of the next charge with a weakly bound carrier added.", "With the Fermi level less than 0.76 eV below the conduction-band bottom its energy is below zero, so it would form until it had pushed the Fermi level back.", "Only the nearest neighbours are listed, so longer bonds may be left out. HSE06 often makes so wide a gap too narrow, by a few tenths of an eV or, in the widest, by over 2 eV, so levels may lie further from one edge or both than is given, and one just inside the true gap may be missed. The edges' error also passes into the formation energies of charged states, and of those with a shallow or localised carrier."]}, "run_times": {"this_property": ["Our DFT code, r²SCAN single point (8 atoms, 128 k-points): 5 s on 4 vCPUs (AMD EPYC).", "Our DFT code, HSE06 single point with band energies (8 atoms, 128 k-points, bands at 2 k-points): 14 s on 16 vCPUs (AMD EPYC).", "Our DFT code, r²SCAN single point with band energies (8 atoms, 300 k-points, bands at 4 k-points): 5 s on 4 vCPUs (AMD EPYC).", "Our DFT code, r²SCAN DFPT Γ-point phonons, permittivity and Born charges with their ground state (8 atoms, 300 k-points, further k-points of its own for the field's response): 13 s on 16 vCPUs (AMD EPYC).", "pydefect, finite-size charge corrections, 8 runs: 2 to 3 s each on 4 vCPUs (AMD EPYC), summing to 20 s.", "Its runs, timed or not, include those on the perfect crystal, and any on an element, but not those behind its hull of competing phases."]}}